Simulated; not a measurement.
{"formula": "TlYFeCl6", "space_group": "C2", "property": "Bader charges", "method": {"name": "r²SCAN+U+rVV10 (U = 2.5 eV on Fe), with Bader's analysis of the density", "program": "our DFT code", "known_error": "In our tests on over 100 crystals, our DFT code's and VASP's mean charges of an element differed by 0.01 e in the median, and by about 0.3 e at most, in perchlorates, where our DFT code's match a calculation with all the electrons."}, "notes": ["A Bader charge is not an oxidation state: in a salt it's usually smaller, and in an alloy it also counts how the atoms share the space.", "Our own script averages the atoms' charges, and gives any maximum of the density on a bond between two like atoms of a non-metal or metalloid to those atoms.", "The values leave out spin–orbit coupling.", "The remaining notes are on the crystal's structure and ground state.", "The crystal's structure is within 0.1 Å of space group P312.", "In our tests on five chlorides and bromides, the gap in r²SCAN with a U was up to 1.5 eV too narrow.", "r²SCAN+U+rVV10 can choose the wrong magnetic order, or give one to a crystal that really has none.", "With a U, an order of the d orbitals can distort a crystal far more than it really does."], "caution": "The crystal's structure or ground state is in some doubt; see the notes after the results.", "values": {"mean_charges_e": {"Tl": 0.8, "Y": 2.18, "Fe": 1.38, "Cl": -0.73}, "mean_basin_volumes_Å3": {"Tl": 32.6, "Y": 13.9, "Fe": 11.0, "Cl": 32.9}}, "structure": {"cell": {"a": 6.688, "b": 11.566, "c": 6.779, "beta": 90.3}, "sites": [["Tl", "2a", 0, 0, 0], ["Y", "2b", 0, 0.3309, 0.5], ["Fe", "2b", 0, 0.6663, 0.5], ["Cl", "4c", 0.1261, 0.5077, 0.7149], ["Cl", "4c", 0.1732, 0.8097, 0.714], ["Cl", "4c", 0.1987, 0.1838, 0.7214]], "relaxed_in": "r²SCAN+U+rVV10 (U = 2.5 eV on Fe)", "starting_structure": "a calculated one from the Alexandria database"}, "ground_state": {"method": "r²SCAN+U+rVV10", "program": "our DFT code", "energy_above_hull_meV_per_atom": 41, "magnetic_order": "ferromagnetic", "kind_of_order_is_decided_in_this_method": false}, "notes_on_the_results": {"notes": ["The basins leave out 3% of the cell, where the density is under 0.001 electrons per bohr³.", "The remaining notes are on the crystal's structure and ground state.", "The crystal's relaxation began in space group P312 with 9 atoms in the primitive cell, and didn't keep that symmetry.", "The magnetic order is undecided, since the lowest states are too close to rank with confidence.", "The gap depends on the order: in r²SCAN+U+rVV10 and on the same k-points, another state, with opposed spins and no net moment, has a gap that is 0.08 eV wider."]}, "run_times": {"this_property": ["Our DFT code, r²SCAN+U+rVV10 single point with Bader charges (9 atoms, 180 k-points, spin-polarised): 62 s on 16 vCPUs (Intel Xeon)."]}}